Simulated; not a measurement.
{"formula": "BaMg4In8", "space_group": "I4/mmm", "property": "orbital make-up of the electronic states", "method": {"name": "r²SCAN, with Löwdin's projections of the states", "program": "our DFT code", "known_error": "In our tests on 61 crystals, our DFT code and VASP agreed within 0.05 eV on a centre and 1 point on a share nine times in ten, but another choice of orbitals often changes a share by 10 to 60% of itself, and typically moves a centre by 0.1 eV, or by 0.3 for an early metal's d and 0.7 for a metal's p."}, "notes": ["Our DFT code projects the states on free atoms' orbitals, made orthogonal by Löwdin's method, and our own script averages over energy, so counts and shares are approximate.", "A shell's centre is the mean energy of the middle 80% of its filled states, over all its element's atoms, and its marks are the means around their 10% and 90% points. Its count includes its share of the bonds, so a formally empty shell has one too.", "Energies are from the Fermi level, and states are counted down to −17 eV. A shell may have gaps between its marks, so its centre is a mean and needn't be a level. Weight in a distant band can pull a mark far out, and the centre too.", "Densities of states are of both spins, and are converged to about 5%, except beside narrow peaks and in dips. Those at the Fermi level are averaged over about 0.1 eV, so beside a steep edge they take in its tail.", "The rest of the states lies in shells that aren't named, such as most elements' outer s, or in no orbital, as between the atoms. Most metals' empty p shells aren't projected on, so their neighbours' counts and shares take in part of that weight.", "The empty d shell of Ba is projected on for the shares, and not for the counts.", "The d shell of Ba is wide enough to take in part of the neighbours' states, so its weight at the Fermi level can be too high.", "These states are calculated without spin–orbit coupling, which would split Ba 5p and In 5p."], "structure": {"cell": {"a": 10.334, "c": 6.255}, "sites": [["Ba", "2a", 0, 0, 0], ["Mg", "8f", 0.25, 0.25, 0.25], ["In", "8i", 0.3489, 0, 0], ["In", "8j", 0.2771, 0.5, 0]], "relaxed_in": "r²SCAN", "starting_structure": "a calculated one from the Alexandria database"}, "values": {"filled_shells": {"Ba 5p": {"electrons_per_atom": 6.0, "centre_eV": -14.12, "lower_mark_eV": -14.2, "upper_mark_eV": -13.9}, "In 5s": {"electrons_per_atom": 1.4, "centre_eV": -5.18, "lower_mark_eV": -8.2, "upper_mark_eV": -1.3}, "In 5p": {"electrons_per_atom": 2.4, "centre_eV": -2.98, "lower_mark_eV": -7.0, "upper_mark_eV": -0.6}}, "states_at_the_fermi_level_per_eV_per_atom": 0.38, "mean_states_per_eV_per_atom_in_ranges_from_the_fermi_level": {"−1.5 to 0 eV": 0.38, "−0.3 to 0 eV": 0.37, "0 to 0.3 eV": 0.37, "0 to 1.5 eV": 0.44}, "shares_at_the_fermi_level_percent": {"In 5p": 58, "In 5s": 21, "Ba 5d": 9, "the rest": 13}, "states_at_the_fermi_level_per_eV_per_atom_of_its_element": {"Ba 5d": 0.43, "In 5s": 0.13, "In 5p": 0.35}}, "ground_state": {"method": "r²SCAN", "program": "our DFT code", "energy_above_hull_meV_per_atom": 37, "magnetic_order": "none"}, "notes_on_the_results": {"notes": ["Within 1.5 eV of the Fermi level the density of states, per eV and atom and averaged over about 0.1 eV, is highest (0.56) at the upper end of that range. Within 1.5 eV of the Fermi level it is lowest (0.35) at −0.45 eV."]}, "run_times": {"this_property": ["Our DFT code, r²SCAN single point with density of states, 2 runs (13 atoms, 7×7×7 k-mesh, 12×12×12 k-mesh for the density of states): 34 to 36 s each on 16 vCPUs (AMD EPYC).", "Of these, the runs added for the analysis of the shells (methods run: r²SCAN) used 9.1 vCPU-minutes.", "Of these, the runs added for the analysis of the Fermi level (methods run: r²SCAN) used 9.6 vCPU-minutes.", "A calculation may also rest on runs that weren't added for it."]}}